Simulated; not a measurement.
{"formula": "Na2Ra2UO2S4", "space_group": "P-1", "property": "band gap", "method": {"name": "HSE06, without phonons or spin–orbit coupling, but for the values that name the coupling", "program": "dft", "known_error": "In our three tests on gaps that end in an empty f level, HSE06 without spin–orbit coupling lay 0 to 1.1 eV above the measured optical gap."}, "notes": ["The change that spin–orbit coupling makes to the gap is from HSE06 made self-consistent with it.", "Coordinates of k are in the reciprocal axes of the conventional cell.", "The remaining notes are on the crystal's structure and ground state.", "Nearly all the compounds of Ra from which the hull is built are copies of like elements' compounds, so a missing competing phase is likelier than usual."], "values": {"band_gap_eV": 2.58, "gap_type": "indirect", "valence_top_at": "zone-boundary point k = (0, 0.5, 0)", "conduction_bottom_at": "zone-boundary point k = (0, 0.5, 0.5)", "least_direct_gap_eV": 2.63, "least_direct_gap_at": "zone-boundary point k = (0, 0.5, 0)", "band_gap_with_spin_orbit_eV": 2.39, "gap_type_with_spin_orbit": "direct, or nearly so", "least_direct_gap_with_spin_orbit_eV": 2.39}, "structure": {"cell": {"a": 6.597, "b": 6.73, "c": 6.824, "alpha": 81.03, "beta": 67.33, "gamma": 74.58}, "sites": [["Na", "2i", 0.1049, 0.4098, 0.2135], ["Ra", "2i", 0.4165, 0.8059, 0.3199], ["U", "1a", 0, 0, 0], ["O", "2i", 0.224, 0.0914, 0.0492], ["S", "2i", 0.107, 0.2014, 0.6162], ["S", "2i", 0.3079, 0.6646, 0.8322]], "relaxed_in": "r²SCAN", "starting_structure": "a guess, made by putting other elements into another crystal's structure, with its cell estimated from like compounds, by learned potentials and a fit to DFT's volumes"}, "ground_state": {"method": "r²SCAN", "program": "dft", "energy_above_hull_meV_per_atom": 0, "band_gap_eV": 1.44, "band_gap_with_spin_orbit_eV": 1.36, "magnetic_order": "none"}, "run_times": {"this_property": ["HSE06 single point with band energies (11 atoms, 60 k-points, bands at 6 k-points): 5.3 min on 32 vCPUs (Intel Xeon).", "HSE06 single point with band energies (11 atoms, 18 k-points, bands at 2 k-points): 1.8 min on 16 vCPUs (Intel Xeon).", "HSE06+SOC single point with band energies (11 atoms, 18 k-points, bands at 2 k-points): 6.0 min on 32 vCPUs (Intel Xeon).", "Together these used 6.5 vCPU-hours."]}}